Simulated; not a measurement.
{"formula": "CuInTeS", "space_group": "Cc", "property": "relaxed structure and formation energy", "method": {"name": "r²SCAN+rVV10", "program": "dft", "known_error": "On compounds with a large volume per atom in our tests, it missed measured formation enthalpies by 0.06 eV per atom and volumes by 1.7% on average. Its competing phases and elements may have used one too. Put on one zero, their energies agreed within 0.13 meV per atom in nine of ten, but about one magnetic run in fifty ended in another state."}, "notes": ["A learned potential took the relaxation's first steps, and DFT finished it. No distortion of lower symmetry was looked for, except any that an order of spins or orbitals brings, so the crystal may be unstable against one.", "The values with spin–orbit coupling rest on a further run, with no atom moved. All the others leave it out.", "The hull is built from a list of measured and predicted phases of these elements, in the same method. Most of those were relaxed by a learned potential and then loosely by DFT, which in a few left the potential's cell as it was.", "In our tests the cohesive energies of 22 transition metals missed by 0.4 eV per atom on average, and a compound carries its elements' errors in proportion.", "The formation energy is relative to fcc Cu, fcc In, trigonal Te and orthorhombic S₈.", "Our list of phases has no other structure of this formula, so none was compared.", "r²SCAN+rVV10 puts Cu's and Ag's filled d levels too high, so such a compound's gap is typically 0.6 to 1.1 eV too narrow, and can close."], "caution": "Some of these results are doubtful; see the notes after them.", "values": {"formation_energy_eV_per_atom": -0.46, "energy_above_hull_meV_per_atom": 23, "cohesive_energy_eV_per_atom": 3.55, "band_gap_eV": 0.47, "gap_is_direct": true, "least_direct_gap_eV": 0.47, "density_g_per_cm3": 5.61, "volume_Å3_per_atom": 25.01, "magnetic_order": "none", "formation_energy_with_spin_orbit_eV_per_atom": -0.456, "band_gap_with_spin_orbit_eV": 0.4, "least_direct_gap_with_spin_orbit_eV": 0.41, "dimensions_of_bonding": 3, "is_polar": true, "nearest_neighbours_Å": {"Cu–S": 2.28, "In–S": 2.51, "Cu–Te": 2.59}, "neighbours": {"Cu": "2 S at 2.28 and 2.29 Å (124° apart) and 2 Te at 2.59 and 2.60 Å [CuS₂Te₂ tetrahedron, angles 101 to 124°]", "In": "2 S at 2.51 and 2.52 Å (115° apart) and 2 Te at 2.78 and 2.79 Å [InS₂Te₂ tetrahedron, angles 101 to 115°]", "Te": "2 Cu at 2.59 and 2.60 Å and 2 In at 2.78 and 2.79 Å", "S": "2 Cu at 2.28 and 2.29 Å and 2 In at 2.51 and 2.52 Å"}, "shortest_distances_of_other_pairs_Å": {"Cu–In": 3.79, "Cu–Cu": 3.92}, "lowest_mixture_of_other_formulas": [{"formula": "CuInS2", "space_group": "I-42d", "share_of_atoms": 0.5, "formation_energy_eV_per_atom": -0.633, "structure_is_from": "the Materials Project"}, {"formula": "CuInTe2", "space_group": "I-42d", "share_of_atoms": 0.5, "formation_energy_eV_per_atom": -0.333, "structure_is_from": "the Materials Project"}], "energy_above_that_mixture_meV_per_atom": 23}, "structure": {"cell": {"a": 8.259, "b": 8.261, "c": 7.165, "beta": 125.06}, "sites": [["Cu", "4a", 0, 0.0969, 0], ["In", "4a", 0.0433, 0.3608, 0.5004], ["Te", "4a", 0.379, 0.1437, 0.2488], ["S", "4a", 0.4136, 0.3882, 0.7514]], "relaxed_in": "r²SCAN+rVV10", "before_relaxation": {"source": "a calculated one from the Open Quantum Materials Database", "space_group": "Cc", "cell": {"a": 8.375, "b": 8.378, "c": 7.257, "beta": 125.17}, "sites": [["Cu", "4a", 0, 0.0993, 0], ["In", "4a", 0.043, 0.3589, 0.5006], ["Te", "4a", 0.3791, 0.1422, 0.2493], ["S", "4a", 0.4137, 0.3902, 0.7516]]}}, "notes_on_the_results": {"notes": ["With a gap as narrow as this crystal's, r²SCAN+rVV10 can put the wrong valley lowest, as it does in Ge.", "Through its 2 Te and 2 S, Cu shares corners with 4 Cu (Cu–S/Te–Cu 116 to 118°) and 8 In. Through its 2 Te and 2 S, In shares corners with 8 Cu and 4 In (In–S/Te–In 100 to 106°).", "No moments survive from a start with parallel spins.", "The band gap is direct, at Γ.", "Spin–orbit coupling changes the gap by at most a third, and on average narrows the direct gaps by under a third of the least one, so the bands are taken not to be inverted by it."]}, "run_times": {"relaxation_and_ground_state": ["The learned potential PET-MAD, first guess at the structure, which DFT may not use (8 atoms): 20 s on 4 vCPUs (AMD EPYC).", "r²SCAN+rVV10 single point, 3 runs (8 atoms): from 11 s (60 k-points) to 24 s (200 k-points) on 4 vCPUs (AMD EPYC), summing to 54 s.", "r²SCAN+rVV10 single point (8 atoms, 256 k-points): 11 s on 16 vCPUs (AMD EPYC).", "r²SCAN+rVV10 relaxation (8 atoms, 100 k-points, 5 steps): 10 s on 16 vCPUs (AMD EPYC).", "r²SCAN+rVV10 single point with band energies (8 atoms, 128 k-points, bands at 172 k-points): 14 s on 16 vCPUs (AMD EPYC).", "r²SCAN+rVV10 single point with band energies (8 atoms, 128 k-points, bands at 5 k-points): 16 s on 4 vCPUs (AMD EPYC).", "r²SCAN+rVV10+SOC single point with band energies, 2 runs (8 atoms, 60 k-points): 14 s (bands at 10 k-points) and 18 s (with a search for the band edges over many further k-points) on 16 vCPUs (AMD EPYC).", "Together these used 24 vCPU-minutes."]}}